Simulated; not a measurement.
{"material": "amorphous SiO₂/largely crystalline HfO₂ with an oxide layer of 75% Lu and 25% Sn", "family": "dipole layers between amorphous silica and largely crystalline hafnia", "design": {"dopant": "Sn", "codopant": "Lu", "share": 75}, "added_cations_1e14_per_cm2": {"Lu": 5.44, "Sn": 1.81}, "method": "Learned potentials made this structure. NEP89 quenched the two films, and PET-MAD relaxed them, and then, with every mass set to 25 u, melted the middle of the stack at 5000 K, held it at 3200 K for 4.5 ps, cooled it to 1400 K in 9 ps and then to 100 K, and relaxed it. r²SCAN at 500 eV (PAW, Γ point, dipole correction) then relaxed it for up to 12 steps, towards 0.12 eV/Å. Atoms tagged 0 stayed where the potentials put them, and those tagged 2 moved as one body. The undoped stacks' and crystalline oxides' values were calculated beforehand in the DFT code, with the same PAW files. A threshold shift is the vacuum step of a blank, which is the same stack with a layer of HfO₂, less this stack's.", "check_against_measurements": "This method missed its check: for six elements, differences between mean shifts were 0.32 V off, where 0.25 was allowed and predicting no change gives 0.44. That supports a large change's direction, and not its size. The other quantities are unchecked. No measured shift was compared for Lu. No measured shift was compared for Sn.", "limits": "There is no silicon channel, gate metal or fixed charge, and the layer was put at the interface by hand. The potentials have no explicit long-range electrostatics. PET-MAD's energies favour large dipoles more than r²SCAN's do, so it probably exaggerates differences between layers. The slab's free faces can set its gap. The melt's height is fixed by an assumed volume for each oxide, which the added thickness mostly repeats.", "note": "This is one small glass. Its step scatters from glass to glass by 0.6 to 1.2 V, depending on the layer, so only the mean of many is a prediction. A state's shares are as the DFT code divides it among the atoms, and another division would give other shares.", "zero_of_the_shifts": "The blank only adds HfO₂ to HfO₂, which should shift nothing, yet its vacuum step lies 0.26 ± 0.05 V from that of the stack with no layer, for an unknown cause. So the zero of these shifts is unsure by about that much, and those from the blank were mostly more negative than the measured ones.", "threshold_shift_of_all_cells_V": {"mean": -0.332, "standard_error": 0.072, "cells": 120, "mean_from_the_stack_with_no_layer": -0.061}, "r2SCAN": {"vacuum_step_hafnia_less_silica_eV": -1.722, "slab_gap_eV": 3.137, "highest_filled_state_shares": {"O": 0.92, "Si": 0.01, "Hf": 0.03, "Sn": 0.0, "Lu": 0.04}, "lowest_empty_state_shares": {"O": 0.59, "Si": 0.0, "Hf": 0.11, "Sn": 0.27, "Lu": 0.03}, "threshold_shift_V": 0.1, "largest_force_left_eV_per_angstrom": 1.045, "dopants": {"Lu": {"effective_coordination_number": 5.54, "oxygen_bond_angstrom": 2.23, "share_of_its_oxygens_on_Si": 0.41, "share_of_its_oxygens_on_Hf": 0.72}, "Sn": {"effective_coordination_number": 4.38, "oxygen_bond_angstrom": 2.031, "share_of_its_oxygens_on_Si": 0.0, "share_of_its_oxygens_on_Hf": 0.9}}, "Si_O_Si_bridges": 42, "oxygens_on_one_Si": 12, "O_O_bonds": 0}, "structure_from_the_learned_potentials": {"cell_angstrom": [10.5, 10.5, 29.0], "elements": "O Si O Si O O O Si Si Si Si O O O O O O O Si O O O O O O O O Si Si O O O Si Si Si Si O O O O O Si O Si Si O O Si O O O Si Si Si O O Si O O O O O O O O O O Si Si O O Si O O O O Hf O Hf O Hf O O O O O O O Hf O O O O Hf O Hf Hf Hf Hf Hf O O O O O O O O Hf Hf O O O O O O O O Hf Hf O O Hf O Hf O O Hf O Hf O Hf O O Hf O Hf O Hf Hf O Hf O O O Sn O O Lu Lu O Lu Lu O Sn Lu O O O O O Lu O O O", "tags": "111000110111011110001100110111010010110011110001111000000001000001000001122112111111121221121221221122221211112111222112122222222112112122121122111111111111111111111", "positions_angstrom": [[1.093, 5.606, 11.433], [3.005, 2.246, 12.235], [6.252, 2.776, 9.608], [8.991, 2.382, 6.428], [5.299, 9.043, 7.327], [9.316, 6.219, 5.342], [3.216, 0.69, 12.718], [8.071, 0.526, 11.903], [4.609, 7.704, 7.91], [0.389, 4.588, 10.393], [6.49, 8.896, 13.079], [2.18, 10.215, 10.399], [9.418, 9.768, 7.69], [8.927, 1.63, 12.77], [6.996, 5.848, 9.93], [1.702, 2.765, 13.1], [4.115, 5.095, 9.835], [3.86, 3.095, 8.215], [1.38, 1.75, 6.787], [6.755, 5.609, 5.334], [0.138, 4.282, 17.706], [4.938, 7.654, 9.529], [10.026, 8.776, 5.341], [5.055, 3.831, 6.076], [7.454, 3.859, 12.27], [8.062, 1.155, 10.421], [8.08, 2.36, 7.782], [5.945, 7.0, 10.641], [8.964, 3.328, 12.514], [0.75, 10.249, 12.351], [10.437, 7.407, 7.54], [6.779, 0.01, 12.794], [5.292, 5.45, 6.008], [2.692, 6.386, 6.359], [2.7, 0.951, 9.482], [8.342, 5.941, 8.968], [5.623, 6.028, 11.912], [9.69, 5.415, 9.652], [0.071, 2.704, 6.7], [8.96, 0.892, 5.724], [1.62, 4.111, 9.473], [2.356, 10.013, 11.998], [1.638, 6.16, 13.803], [10.307, 9.104, 11.563], [9.948, 10.167, 6.191], [8.339, 5.241, 7.527], [8.464, 3.611, 5.509], [7.272, 1.703, 9.07], [8.841, 9.621, 11.859], [2.883, 8.572, 12.43], [4.027, 3.432, 12.609], [4.161, 2.634, 6.693], [5.199, 0.071, 7.842], [8.218, 5.172, 5.908], [0.951, 0.298, 6.189], [2.693, 2.35, 6.022], [10.4, 7.28, 5.909], [2.547, 5.174, 7.452], [3.906, 0.121, 8.82], [10.346, 8.727, 9.969], [8.208, 7.57, 8.809], [5.4, 6.366, 7.375], [3.919, 6.022, 5.325], [6.625, 0.3, 8.55], [1.715, 1.569, 8.35], [3.026, 2.111, 10.601], [4.995, 1.237, 6.716], [9.597, 8.398, 8.539], [3.162, 4.442, 8.78], [3.12, 7.67, 7.253], [1.366, 6.71, 5.507], [0.369, 6.292, 12.701], [9.046, 9.792, 18.416], [1.853, 9.715, 23.671], [1.854, 6.217, 23.675], [2.735, 3.676, 18.438], [4.223, 4.52, 19.502], [1.851, 2.714, 23.671], [8.734, 8.091, 15.717], [0.562, 7.824, 17.783], [5.971, 1.018, 19.26], [0.324, 6.12, 19.835], [5.376, 0.715, 17.491], [7.905, 1.419, 18.76], [8.322, 6.345, 19.831], [4.258, 4.467, 21.662], [5.42, 4.8, 17.892], [9.507, 4.473, 21.66], [3.004, 7.966, 23.247], [5.598, 9.669, 20.002], [0.236, 9.592, 20.103], [9.511, 7.965, 21.662], [3.16, 6.311, 19.26], [3.0, 0.965, 23.244], [6.779, 0.968, 21.858], [4.319, 8.025, 19.429], [0.418, 9.715, 22.142], [5.668, 6.217, 22.146], [2.624, 4.309, 14.33], [9.678, 7.944, 19.259], [9.504, 0.972, 21.659], [1.533, 4.467, 21.857], [9.544, 9.719, 23.61], [9.542, 2.72, 23.611], [9.451, 3.584, 14.066], [9.546, 6.217, 23.617], [9.221, 2.068, 16.16], [3.312, 9.198, 18.223], [3.364, 7.588, 14.081], [6.922, 6.218, 18.42], [6.783, 4.468, 21.856], [2.984, 5.583, 16.18], [5.579, 6.211, 20.024], [5.381, 2.804, 19.974], [4.254, 0.966, 21.661], [7.105, 6.216, 23.674], [4.295, 9.718, 23.619], [0.827, 1.034, 18.285], [9.124, 4.354, 16.033], [8.25, 0.967, 23.243], [5.513, 7.68, 17.782], [4.295, 6.214, 23.615], [8.254, 7.966, 23.246], [1.538, 7.966, 21.855], [3.0, 4.464, 23.245], [7.102, 2.719, 23.672], [6.785, 7.965, 21.857], [5.664, 2.718, 22.145], [7.104, 9.716, 23.672], [9.532, 4.603, 19.498], [8.162, 4.601, 17.914], [5.666, 9.716, 22.146], [10.343, 2.795, 20.025], [4.033, 3.306, 15.357], [0.415, 2.717, 22.142], [0.178, 7.872, 12.499], [8.252, 4.467, 23.245], [1.529, 0.966, 21.855], [9.823, 0.843, 19.587], [0.417, 6.218, 22.146], [8.274, 7.513, 17.588], [4.989, 4.85, 15.926], [4.26, 7.972, 21.664], [4.292, 2.716, 23.614], [5.174, 8.696, 14.048], [1.501, 2.632, 17.263], [9.894, 9.734, 15.786], [1.069, 3.616, 15.492], [1.498, 9.689, 17.053], [0.236, 1.724, 14.433], [9.528, 6.231, 15.573], [5.483, 4.031, 11.039], [4.954, 9.379, 16.508], [9.362, 5.748, 12.809], [8.381, 0.428, 16.875], [1.662, 5.96, 17.805], [1.704, 1.107, 15.91], [10.049, 3.469, 11.285], [4.46, 5.862, 14.232], [2.954, 8.729, 15.605], [7.178, 9.596, 16.061], [7.316, 5.769, 13.369], [7.054, 4.905, 15.374], [6.468, 8.282, 11.544], [7.62, 7.963, 13.93]]}, "structure_after_r2SCAN": {"cell_angstrom": [10.5, 10.5, 29.0], "elements": "O Si O Si O O O Si Si Si Si O O O O O O O Si O O O O O O O O Si Si O O O Si Si Si Si O O O O O Si O Si Si O O Si O O O Si Si Si O O Si O O O O O O O O O O Si Si O O Si O O O O Hf O Hf O Hf O O O O O O O Hf O O O O Hf O Hf Hf Hf Hf Hf O O O O O O O O Hf Hf O O O O O O O O Hf Hf O O Hf O Hf O O Hf O Hf O Hf O O Hf O Hf O Hf Hf O Hf O O O Sn O O Lu Lu O Lu Lu O Sn Lu O O O O O Lu O O O", "tags": "111000110111011110001100110111010010110011110001111000000001000001000001122112111111121221121221221122221211112111222112122222222112112122121122111111111111111111111", "positions_angstrom": [[1.188, 5.578, 11.367], [3.016, 2.158, 12.16], [6.204, 2.771, 9.574], [8.991, 2.382, 6.428], [5.299, 9.043, 7.327], [9.316, 6.219, 5.342], [3.219, 0.614, 12.648], [8.052, 0.598, 11.82], [4.609, 7.704, 7.91], [0.409, 4.582, 10.327], [6.463, 8.945, 12.87], [2.115, 10.212, 10.348], [9.418, 9.768, 7.69], [8.906, 1.686, 12.697], [6.967, 5.839, 9.869], [1.693, 2.748, 12.924], [4.088, 5.084, 9.869], [3.86, 3.095, 8.215], [1.38, 1.75, 6.787], [6.755, 5.609, 5.334], [0.25, 4.89, 17.387], [4.866, 7.621, 9.515], [10.026, 8.776, 5.341], [5.055, 3.831, 6.076], [7.476, 3.892, 12.145], [8.094, 1.241, 10.357], [8.08, 2.36, 7.782], [5.939, 7.017, 10.58], [8.986, 3.39, 12.386], [0.725, 10.252, 12.32], [10.437, 7.407, 7.54], [6.72, 0.077, 12.647], [5.292, 5.45, 6.008], [2.692, 6.386, 6.359], [2.694, 0.93, 9.452], [8.342, 5.941, 8.968], [5.727, 6.109, 11.906], [9.719, 5.463, 9.636], [0.071, 2.704, 6.7], [8.96, 0.892, 5.724], [1.623, 4.077, 9.421], [2.311, 9.959, 11.939], [1.512, 6.209, 13.745], [10.274, 9.146, 11.513], [9.948, 10.167, 6.191], [8.339, 5.241, 7.527], [8.464, 3.611, 5.509], [7.248, 1.722, 9.034], [8.816, 9.695, 11.758], [2.762, 8.497, 12.356], [4.06, 3.307, 12.586], [4.161, 2.634, 6.693], [5.199, 0.071, 7.842], [8.218, 5.172, 5.908], [0.951, 0.298, 6.189], [2.693, 2.35, 6.022], [10.4, 7.28, 5.909], [2.547, 5.174, 7.452], [3.906, 0.121, 8.82], [10.36, 8.719, 9.946], [8.208, 7.57, 8.809], [5.4, 6.366, 7.375], [3.919, 6.022, 5.325], [6.625, 0.3, 8.55], [1.715, 1.569, 8.35], [3.032, 2.092, 10.549], [4.995, 1.237, 6.716], [9.597, 8.398, 8.539], [3.162, 4.442, 8.78], [3.12, 7.67, 7.253], [1.366, 6.71, 5.507], [0.358, 6.323, 12.547], [9.2, 10.304, 17.982], [2.035, 10.21, 23.272], [2.036, 6.713, 23.276], [2.856, 4.238, 18.085], [4.374, 5.046, 19.158], [2.033, 3.21, 23.273], [8.869, 8.454, 15.268], [0.702, 8.234, 17.436], [6.191, 1.51, 19.028], [0.471, 6.622, 19.516], [6.041, 1.082, 17.077], [8.083, 1.908, 18.762], [8.467, 6.813, 19.431], [4.44, 4.963, 21.263], [5.514, 5.293, 17.528], [9.689, 4.968, 21.262], [3.186, 8.461, 22.848], [5.823, 10.137, 19.628], [0.392, 10.075, 19.678], [9.693, 8.46, 21.263], [3.331, 6.841, 18.985], [3.182, 1.461, 22.845], [6.96, 1.463, 21.459], [4.543, 8.507, 19.046], [0.6, 10.211, 21.743], [5.85, 6.712, 21.747], [2.527, 4.389, 13.904], [9.811, 8.419, 18.863], [9.686, 1.467, 21.26], [1.715, 4.963, 21.458], [9.726, 10.215, 23.211], [9.724, 3.215, 23.212], [9.457, 3.653, 13.929], [9.728, 6.712, 23.218], [9.25, 2.283, 16.068], [3.611, 9.753, 17.837], [3.315, 7.6, 14.065], [7.111, 6.625, 17.997], [6.964, 4.964, 21.457], [3.232, 6.338, 15.937], [5.778, 6.697, 19.628], [5.526, 3.302, 19.576], [4.436, 1.462, 21.262], [7.287, 6.712, 23.276], [4.477, 10.213, 23.22], [1.197, 1.512, 17.954], [9.397, 4.572, 15.828], [8.431, 1.463, 22.844], [5.697, 8.11, 17.39], [4.477, 6.71, 23.216], [8.436, 8.462, 22.847], [1.72, 8.462, 21.457], [3.182, 4.96, 22.847], [7.284, 3.214, 23.274], [6.967, 8.461, 21.458], [5.846, 3.214, 21.746], [7.286, 10.211, 23.273], [9.687, 5.078, 19.139], [8.257, 4.931, 17.604], [5.848, 10.211, 21.748], [10.567, 3.291, 19.65], [3.691, 3.593, 15.42], [0.597, 3.213, 21.744], [0.043, 7.881, 12.448], [8.434, 4.963, 22.846], [1.711, 1.462, 21.456], [10.068, 1.362, 19.15], [0.599, 6.713, 21.747], [8.454, 7.959, 17.197], [4.927, 5.095, 15.643], [4.442, 8.468, 21.266], [4.474, 3.212, 23.215], [5.189, 8.672, 13.889], [1.954, 2.937, 16.813], [10.078, 10.034, 15.247], [1.036, 3.894, 15.296], [1.7, 10.048, 16.754], [0.144, 1.67, 14.322], [9.282, 6.418, 15.13], [5.527, 4.054, 11.031], [5.07, 9.657, 16.07], [9.412, 5.654, 12.488], [8.122, 0.776, 16.626], [1.805, 6.413, 17.585], [1.878, 1.342, 15.536], [10.083, 3.423, 11.164], [4.188, 5.71, 13.84], [3.031, 9.068, 15.349], [7.3, 9.828, 15.537], [7.482, 5.85, 13.271], [6.838, 5.019, 15.101], [6.404, 8.404, 11.334], [7.645, 8.067, 13.62]]}, "run_times": ["melt and quench of 2 cells with the learned potential PET-MAD, 64 runs (165 atoms): 3,863 to 7,156 s each on 4 vCPUs (AMD EPYC).", "r²SCAN relaxation, 128 runs (165 atoms): 141 to 1,082 s each on 16 vCPUs (AMD EPYC, Intel Xeon).", "HSE06 single point, 4 runs (165 atoms): 471 to 678 s each on 16 vCPUs (AMD EPYC)."]}